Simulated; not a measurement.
{"material": "ReO₃ on AlN(0001)", "family": "contacts to nitride semiconductors", "design": {"semiconductor": "AlN", "face": "(0001)", "contact": "ReO3"}, "name": "ReO₃ on AlN(0001)", "semiconductor": "AlN", "semiconductor_face": "(0001)", "contact": "ReO3", "contact_structure": "relaxed from COD 1010031", "contact_space_group": "Pm-3m", "spin": "none, so any magnetic order is left out", "terminating_element": null, "segregated_element": null, "method": "Periodic cells of alternating semiconductor and contact, each with two interfaces and its own orientation of the contact, which takes the strain. The learned potential PET-MAD chose each cell's endings and arrangement. Our DFT code then relaxed all but the semiconductor's middle in r²SCAN (PAW, 480 eV). A barrier joins r²SCAN's Fermi level to the bulk's HSE06 band edges through the electrostatic potential in that middle, with spin–orbit coupling in the valence edge. It is the named face's, and the interface energy is the mean of that face's and the opposite one's. The interface energy is against the bulk semiconductor and the strained contact, whose strain energy is the learned potential's, at the chemical potentials given, which are in the middle of any range that is left free, and against the pure element for any added atoms. That with no reservoir has each cell at the potentials that favour it least, of those that the two crystals allow. A relaxation has settled once its forces are under 0.12 eV/Å and the next step promises under 0.03 eV, or once they are under 0.35 eV/Å and two steps have gained under 0.03 eV.", "check_against_measurements": {"summary": "This method failed its comparison with measurements on such contacts. Against published electron barriers of 13 contacts on GaN and AlN, it was 1.16 eV off (root mean square), though studies of n-type and p-type layers differ by more than that among themselves. Within one study, the difference between two contacts was 1.00 eV off, which is worse than the 0.42 eV of predicting none. AlGaN₂, BN, most compounds and interface energies are unchecked. That comparison came before the search was made to favour stoichiometric faces, and a rerun of most of its cases was still worse than predicting none. The calculated gaps of GaN and AlN are 3.15 and 5.61 eV, against a measured 3.43 (Liu et al., MRS Proceedings) and 6.02 (Physical Review B 82, 075208, 2010). So these values are this method's, and aren't known to be a real contact's.", "properties": {}}, "notes": ["on this polar face the barrier is rough, as the potential's slope in the semiconductor's middle is followed in a straight line to the face", "every interface is clean and at 0 K; the search lets the outer 3 to 4 Å of each crystal mix, which for a reactive metal can take up most or all of the contact, as that may be only 11 Å thick", "the search is short and can miss the lowest arrangement, and the barriers have no image lowering or band bending", "the k-mesh is shifted to leave out the zone's centre, so states at a band's very edge aren't sampled; a negative barrier means that the Fermi level lies in the band, and its size is rough", "VASP supplied the band edges' small steps from the k-mesh to the true extrema, and the spin–orbit shift", "in choosing the cells, any more or less N than a stoichiometric face has was priced at whichever end of the semiconductor's range of chemical potentials favours it least", "the search could add or remove outer atoms, so the element that meets the contact needn't be the one that usually ends this face"], "caution": "Some of these results are doubtful; see the notes after them.", "electron_barrier_eV": 2.78, "hole_barrier_eV": 2.82, "hse06_band_gap_eV": 5.61, "interface_energy_J_per_m2": -3.7, "interface_energy_with_no_reservoir_J_per_m2": -0.11, "values_are": "means over the cells", "cells_without_a_result": 0, "barrier_standard_error_eV": 0.27, "barrier_standard_error_is": "from the 0.27 eV by which such a contact's cells usually scatter", "chemical_potentials_against_the_elements_eV": {"Al": -1.63, "N": -1.63, "Re": -3.53, "O": -1.18}, "cells": [{"contact_face": "(111)", "contact_strains_percent": [1.6, 1.6], "area_angstrom2": 25.1, "formula": "Al28N24O22Re6", "electron_barrier_eV": 2.78, "hole_barrier_eV": 2.82, "interface_energy_J_per_m2": -3.7, "rough_electron_barrier_at_the_opposite_face_eV": 0.19, "k_mesh": [6, 6, 1], "largest_force_eV_per_angstrom": 0.107, "relaxation_settled": true, "thickest_mixed_layer_angstrom": 0.9, "contact_atoms": 28, "contact_atoms_over_3.6_angstrom_from_the_semiconductors": 16, "structure_from_the_learned_potential": {"lattice_angstrom": [[0.0, 5.38, 0.0], [-4.659, -2.69, 0.0], [-0.152, -1.976, 37.236]], "species": ["Re", "O", "O", "O", "Re", "O", "O", "O", "O", "Al", "Al", "Al", "N", "N", "N", "Al", "Al", "Al", "N", "N", "N", "Al", "Al", "Al", "N", "N", "N", "Al", "Al", "Al", "N", "N", "N", "Al", "Al", "Al", "N", "N", "N", "Al", "Al", "Al", "N", "N", "N", "Al", "Al", "Al", "N", "N", "N", "Al", "Al", "Al", "N", "N", "N", "Al", "Al", "Al", "O", "O", "O", "Al", "Re", "O", "O", "O", "Re", "O", "O", "O", "Re", "O", "O", "O", "Re", "O", "O", "O"], "cartesian_positions_angstrom": [[-4.901, -0.901, -15.522], [-3.612, -0.781, -13.925], [-1.314, 2.991, -14.357], [-1.048, 0.348, -14.434], [-1.881, -0.925, -13.557], [-1.546, 4.482, -11.816], [-4.565, 0.84, -10.084], [-1.554, 1.003, -10.086], [-3.197, 3.532, -10.087], [-1.55, 4.48, -9.908], [-4.659, -0.899, -9.579], [-3.107, 1.791, -9.578], [-1.554, -0.898, -7.92], [-3.106, 1.793, -7.746], [-0.0, 1.792, -7.746], [-1.554, 2.718, -7.158], [-0.027, 5.364, -7.158], [-3.082, -0.015, -7.158], [-3.095, -0.007, -5.287], [-0.011, -0.007, -5.287], [-1.553, 2.701, -5.287], [-0.0, 1.792, -4.672], [-1.553, 4.482, -4.651], [-3.106, 1.792, -4.672], [0.0, 1.793, -2.781], [-1.553, 4.483, -2.781], [-3.106, 1.793, -2.781], [-3.106, 0.0, -2.193], [0.0, 0.0, -2.193], [-1.553, 2.69, -2.193], [-3.106, 0.0, -0.294], [0.0, 0.0, -0.294], [-1.553, 2.69, -0.294], [0.0, 1.793, 0.294], [-1.553, 4.483, 0.294], [-3.106, 1.793, 0.294], [0.0, 1.793, 2.193], [-1.553, 4.483, 2.193], [-3.106, 1.793, 2.193], [-3.106, 0.0, 2.781], [0.0, 0.0, 2.781], [-1.553, 2.69, 2.781], [-3.108, -0.0, 4.692], [0.0, 0.002, 4.686], [-1.552, 2.688, 4.681], [-0.005, 1.793, 5.274], [-1.551, 4.479, 5.263], [-3.104, 1.798, 5.266], [-1.549, 4.475, 7.165], [-3.099, 1.804, 7.172], [-0.01, 1.794, 7.189], [-3.096, 0.004, 7.723], [-0.003, 5.37, 7.75], [-1.558, 2.7, 7.776], [-3.093, 0.006, 9.606], [-0.0, 5.363, 9.658], [-1.556, 2.704, 9.734], [-4.626, -0.897, 10.144], [-3.11, 1.763, 10.216], [-1.576, -0.859, 10.266], [-4.338, -1.066, 11.914], [-3.361, 1.606, 12.026], [-1.594, -0.507, 12.06], [-4.649, 2.661, 12.768], [-3.331, -0.004, 13.269], [-4.596, 1.2, 14.111], [-4.111, -1.644, 14.182], [-2.049, 0.152, 14.513], [-0.382, -0.124, 15.582], [-0.909, 1.298, 16.607], [-3.401, 2.372, 16.382], [-1.206, 3.962, 16.598], [-1.939, 2.54, 17.602], [-2.965, -1.589, 18.576], [-0.496, 2.669, 18.827], [-2.705, 1.106, 18.551], [-3.486, -0.165, 19.677], [-3.996, 1.263, 20.853], [-1.816, -0.297, 20.567], [-4.252, -1.429, 20.901]]}, "structure_relaxed_in_r2scan": {"lattice_angstrom": [[0.0, 5.38, 0.0], [-4.659, -2.69, 0.0], [-0.176, -1.887, 37.43]], "species": ["Re", "O", "O", "O", "Re", "O", "O", "O", "O", "Al", "Al", "Al", "N", "N", "N", "Al", "Al", "Al", "N", "N", "N", "Al", "Al", "Al", "N", "N", "N", "Al", "Al", "Al", "N", "N", "N", "Al", "Al", "Al", "N", "N", "N", "Al", "Al", "Al", "N", "N", "N", "Al", "Al", "Al", "N", "N", "N", "Al", "Al", "Al", "N", "N", "N", "Al", "Al", "Al", "O", "O", "O", "Al", "Re", "O", "O", "O", "Re", "O", "O", "O", "Re", "O", "O", "O", "Re", "O", "O", "O"], "cartesian_positions_angstrom": [[-4.83, -0.917, -15.612], [-3.394, -0.788, -14.234], [-1.113, 2.99, -14.37], [-0.86, 0.394, -14.407], [-1.74, -0.918, -13.619], [-1.536, 4.484, -11.802], [-4.558, 0.838, -10.04], [-1.556, 1.018, -10.038], [-3.214, 3.526, -10.038], [-1.556, 4.484, -10.02], [-4.662, -0.895, -9.583], [-3.109, 1.792, -9.58], [-1.555, -0.896, -7.901], [-3.107, 1.794, -7.726], [-0.001, 1.793, -7.728], [-1.554, 2.724, -7.166], [-0.031, 5.363, -7.166], [-3.078, -0.017, -7.166], [-3.096, -0.006, -5.276], [-0.011, -0.006, -5.276], [-1.553, 2.702, -5.276], [-0.0, 1.793, -4.68], [-1.554, 4.483, -4.659], [-3.106, 1.794, -4.68], [0.0, 1.793, -2.781], [-1.553, 4.483, -2.781], [-3.106, 1.793, -2.781], [-3.106, 0.0, -2.193], [0.0, 0.0, -2.193], [-1.553, 2.69, -2.193], [-3.106, 0.0, -0.294], [0.0, 0.0, -0.294], [-1.553, 2.69, -0.294], [0.0, 1.793, 0.294], [-1.553, 4.483, 0.294], [-3.106, 1.793, 0.294], [0.0, 1.793, 2.193], [-1.553, 4.483, 2.193], [-3.106, 1.793, 2.193], [-3.106, 0.0, 2.781], [0.0, 0.0, 2.781], [-1.553, 2.69, 2.781], [-3.108, -0.0, 4.676], [0.0, 0.001, 4.673], [-1.552, 2.688, 4.666], [-0.005, 1.794, 5.282], [-1.552, 4.478, 5.272], [-3.103, 1.796, 5.277], [-1.551, 4.472, 7.157], [-3.099, 1.8, 7.167], [-0.01, 1.794, 7.178], [-3.098, -0.001, 7.748], [-0.005, 5.37, 7.768], [-1.558, 2.697, 7.803], [-3.094, -0.002, 9.613], [-0.005, 5.362, 9.648], [-1.558, 2.698, 9.734], [-4.627, -0.904, 10.204], [-3.118, 1.758, 10.255], [-1.573, -0.863, 10.314], [-4.357, -1.086, 11.941], [-3.379, 1.605, 12.019], [-1.564, -0.534, 12.081], [-4.629, 2.657, 12.821], [-3.299, -0.014, 13.296], [-4.497, 1.239, 14.146], [-4.066, -1.609, 14.207], [-1.953, 0.182, 14.489], [-0.358, -0.088, 15.62], [-0.95, 1.316, 16.613], [-3.406, 2.461, 16.497], [-1.175, 3.977, 16.578], [-1.897, 2.588, 17.656], [-2.802, -1.492, 18.671], [-0.387, 2.695, 18.774], [-2.626, 1.196, 18.674], [-3.448, -0.101, 19.752], [-4.073, 1.296, 20.876], [-1.861, -0.216, 20.778], [-4.275, -1.38, 20.889]]}}], "notes_on_the_results": {"notes": ["a negative interface energy may mean that the two crystals gain by reacting, or may come from where a free chemical potential was put in its range. The barrier is that of the arrangements found, and another search could give a different one", "the search could add or remove atoms at the chemical potentials given, as if from a reservoir, and the interface energy includes what that gained; had the two crystals been their only source, with pure elements left over, the same cells would give −0.11 J/m², or less if those elements reacted in turn"]}, "run_times": ["structure search with the learned potential PET-MAD, 2 runs (80 to 123 atoms): 671 to 882 s each on 16 vCPUs (AMD EPYC).", "r²SCAN relaxation in our DFT code (80 atoms): 208 s on 16 vCPUs (AMD EPYC).", "r²SCAN single point in our DFT code (80 atoms): 174 s on 16 vCPUs (Intel Xeon)."]}